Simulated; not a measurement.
{"formula": "Ce2H2ICl3", "space_group": "P3m1", "property": "magnetic ground state among collinear orders", "method": {"name": "r²SCAN+rVV10", "program": "dft", "known_error": "On compounds of Ce, Yb and the actinides in our tests, it told rightly whether a magnet has a net moment or is an antiferromagnet in 29 of 41, and gave moments to 30 of 43 that have no magnetic order. Its competing phases and elements may have used any of our builds. Put on one zero, their energies agreed within 0.13 meV per atom in nine of ten, but about one magnetic run in fifty ended in another state."}, "notes": ["The moments are spins alone, and a site's is that within a sphere whose radius is about 0.4 of its atom's shortest bond.", "A label such as Ce1 counts that element's sites, in the structure's order.", "The values with spin–orbit coupling rest on a further run, with no atom moved and the spins started along c. All the others leave it out. A small change in Ce's spin doesn't show that the coupling matters little.", "r²SCAN leaves the 4f electron of trivalent Ce at the Fermi level, which can make an insulator a metal. A partly filled 4f shell has several states in r²SCAN, and a calculation can end in one that is up to 0.1 eV per atom above the lowest.", "Beside the open 4f shell of trivalent Ce, Eu or Yb, the gap in r²SCAN+rVV10 usually opens at the 4f levels, and was 4 to 8 times too narrow in our tests on five oxides.", "The moment on Ce is the spin alone, without the orbital moment, which opposes the spin and is usually larger."], "caution": "Some of these results are doubtful; see the notes after them.", "values": {"magnetic_order": "ferromagnetic", "kind_of_order_is_decided_in_this_method": false, "net_moment_μB_per_formula_unit": 2.0, "magnetisation_T": 0.12, "site_moments_μB": {"Ce1": 0.93, "Ce2": 0.93}, "with_spin_orbit": {"sizes_of_spin_moments_μB": {"Ce": 0.92}, "net_spin_moment_μB_per_formula_unit": 1.98}, "without_it_on_the_same_k_points": {"sizes_of_spin_moments_μB": {"Ce": 0.93}, "net_spin_moment_μB_per_formula_unit": 2.0}, "list_of_orders_from_another_structure_or_filling": [{"order": "spins opposed in none of the Ce1–Ce1 pairs at 4.01 Å, 2/3 of the Ce2–Ce2 pairs at 4.01 Å and none of the Ce1–Ce1 pairs at 6.95 Å", "energy_meV_per_magnetic_atom": -137}, {"order": "spins opposed in 2/3 of the Ce1–Ce1 pairs at 4.01 Å, 2/3 of the Ce2–Ce2 pairs at 4.01 Å and 1/3 of the Ce1–Ce1 pairs at 6.95 Å", "energy_meV_per_magnetic_atom": -136}, {"order": "spins opposed in 2/3 of the Ce1–Ce1 pairs at 4.01 Å, 2/3 of the Ce2–Ce2 pairs at 4.01 Å and 2/3 of the Ce1–Ce1 pairs at 6.95 Å", "energy_meV_per_magnetic_atom": -103}, {"order": "parallel spins", "energy_meV_per_magnetic_atom": 0}]}, "structure": {"cell": {"a": 4.021, "c": 13.504}, "sites": [["Ce", "1a", 0, 0, 0], ["Ce", "1a", 0, 0, 0.4694], ["H", "1b", "1/3", "2/3", 0.4694], ["H", "1c", "2/3", "1/3", 0.9956], ["I", "1b", "1/3", "2/3", 0.8349], ["Cl", "1b", "1/3", "2/3", 0.1279], ["Cl", "1c", "2/3", "1/3", 0.3397], ["Cl", "1c", "2/3", "1/3", 0.5991]], "relaxed_in": "r²SCAN+rVV10", "starting_structure": "a calculated one from the Open Quantum Materials Database"}, "ground_state": {"method": "r²SCAN+rVV10", "program": "dft", "energy_above_hull_meV_per_atom": 4}, "notes_on_the_results": {"notes": ["By their coarse meshes of k-points, the list's energies can be several meV off.", "The magnetic order is undecided, since no other order was obtained on this structure. The values are for the one that reached it.", "This is the lowest state found from 12 collinear starts. The list's distances and energies, per Ce, are from rougher runs with fewer k-points, on the structure to which parallel spins first relaxed. With the two compared states relaxed and with the full k-points, the lowest of them no longer lies lower. The list leaves out further states, from −90 up.", "Parallel spins gain 143 meV per Ce by a distortion that changes the crystal's symmetry, to which an opposed start led. Much of that gain may come from another filling of the f orbitals, and not from the atoms' moves. No other order was obtained there, so none is compared with it.", "A distortion to a lower symmetry shifts atoms by up to 0.01 Å, which is averaged out in the structure that is given.", "The list is from before parallel spins gained 143 meV per Ce, so its differences hold much of that gain, and aren't couplings of the spins."]}}